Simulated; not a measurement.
{"formula": "BiCuSCl2", "space_group": "Cmcm", "property": "relaxed structure and formation energy", "method": {"name": "r²SCAN", "program": "dft", "known_error": "On oxides and halides in our tests, it missed measured formation enthalpies by 0.07 eV per atom and volumes by 1% on average. Its competing phases and elements may have used any of our builds. Put on one zero, their energies agreed within 0.13 meV per atom in nine of ten, but about one magnetic run in fifty ended in another state."}, "notes": ["The values with spin–orbit coupling rest on a further run, with no atom moved. All the others leave it out. In our tests on four compounds of Pb, formation energies lay 0.12 eV per atom below measured enthalpies on average without the coupling, and 0.03 below with it.", "The hull is built from a list of measured and predicted phases of these elements, in the same method. Most of those were relaxed by a learned potential and then loosely by DFT, which in a few left the potential's cell as it was.", "In our tests the cohesive energies of 22 transition metals missed by 0.4 eV per atom on average, and a compound carries its elements' errors in proportion.", "Without spin–orbit coupling, which lowers free atoms of Tl, Pb, Bi and Po, the cohesive energy is too high.", "Our list of phases has no other structure of this formula, so none was compared.", "r²SCAN binds monovalent Cu in halides too weakly against divalent Cu and the metal, by 0.3 to 0.5 eV for each Cu atom in our tests against measurement. So it makes the real CuCl, CuBr and CuI unstable, and halides with less Cu too stable.", "Its two gaps alone don't show whether spin–orbit coupling has inverted the bands.", "r²SCAN puts Cu's and Ag's filled d levels too high, so such a compound's gap is typically 1 to 2 eV too narrow, and can close.", "With spin–orbit coupling a gap in r²SCAN is usually too narrow, unless the bands are inverted, so it needn't be nearer the real one than the gap without."], "caution": "Some of these results are doubtful; see the notes after them.", "structure": {"cell": {"a": 4.04, "b": 12.805, "c": 8.482}, "sites": [["Bi", "4c", 0, 0.2971, 0.25], ["Cu", "4a", 0, 0, 0], ["S", "4c", 0, 0.9365, 0.25], ["Cl", "8f", 0, 0.3527, 0.5623]], "relaxed_in": "r²SCAN", "before_relaxation": {"source": "a measured one from the Crystallography Open Database", "space_group": "Cmcm", "cell": {"a": 3.969, "b": 12.786, "c": 8.597}, "sites": [["Bi", "4c", 0, 0.2997, 0.25], ["Cu", "4a", 0, 0, 0], ["S", "4c", 0, 0.9373, 0.25], ["Cl", "8f", 0, 0.3524, 0.5618]]}}, "values": {"formation_energy_eV_per_atom": -0.73, "energy_above_hull_meV_per_atom": 31, "cohesive_energy_eV_per_atom": 3.08, "band_gap_eV": 0.77, "gap_is_direct": true, "least_direct_gap_eV": 0.77, "density_g_per_cm3": 5.68, "volume_Å3_per_atom": 21.94, "magnetic_order": "none", "formation_energy_with_spin_orbit_eV_per_atom": -0.667, "band_gap_with_spin_orbit_eV": 0.45, "least_direct_gap_with_spin_orbit_eV": 0.48, "dimensions_of_bonding": 3, "is_polar": false, "nearest_neighbours_Å": {"Cu–S": 2.27, "Bi–S": 2.7, "Bi–Cl": 2.74}, "neighbours": {"Bi": "2 S at 2.70 Å and 6 Cl (2 at 2.74 and 4 at 3.21 Å)", "Cu": "2 S at 2.27 Å (180° apart) and 4 Cl at 2.81 Å [CuS₂Cl₄ octahedron, uneven bonds, angles 86 to 94°]", "S": "2 Cu at 2.27 Å (138° apart) and 2 Bi at 2.70 Å", "Cl": "3 Bi (1 at 2.74 and 2 at 3.21 Å) and 2 Cu at 2.81 Å"}, "shortest_distances_of_other_pairs_Å": {"Bi–Cu": 3.92}, "lowest_mixture_of_other_formulas": [{"formula": "BiCl3", "space_group": "Cmc2_1", "share_of_atoms": 0.4, "formation_energy_eV_per_atom": -1.15, "structure_is_from": "our own calculations"}, {"formula": "BiSCl", "space_group": "Pnma", "share_of_atoms": 0.3, "formation_energy_eV_per_atom": -0.783, "structure_is_from": "the Materials Project"}, {"formula": "Cu3S2", "space_group": "P-42_1m", "share_of_atoms": 0.25, "formation_energy_eV_per_atom": -0.267, "structure_is_by_analogy": true}, {"formula": "Cu", "share_of_atoms": 0.05}], "energy_above_that_mixture_meV_per_atom": 31}, "measured": ["Measured at an unlisted temperature: a = 3.969 Å, b = 12.786 Å and c = 8.597 Å (Zeitschrift für anorganische und allgemeine Chemie 630, 63, 2004; COD 1537244). The relaxed volume is 0.6% larger. In the measured cell, the relaxed fractional coordinates put every atom within 0.04 Å of its measured place.", "The measured optical gap is 1.25 eV, at an unstated temperature, by diffuse reflectance, on a polycrystalline sample, taken here to be of the form with space group Cmcm (Shen et al., arXiv:2406.16744, 2024).", "The measured thermal conductivity of the lattice is 0.9 W/(m K), at 300 K, by laser flash, on a dense polycrystal (Shen et al., arXiv:2406.16744, 2024).", "Measured: band gap 1.44 eV (polycrystal, optical transmission).", "Measured: band gap 1.25 eV (orthorhombic Cmcm, powder, UV-vis-NIR diffuse reflectance).", "Measured: volume 21.81 Å³/atom (diffraction)."], "notes_on_the_results": {"notes": ["A learned potential took the relaxation's first steps, and DFT finished it. Its relaxation looked for no distortion of lower symmetry, except any that an order of spins or orbitals brings. A separate calculation of its harmonic phonons, in the same method, gave an imaginary mode. That may mean that the crystal would distort at 0 K. These values are for the structure as given.", "Through its 2 S and 6 Cl, Bi shares faces with 2 Bi, edges with 4 Bi and 6 Cu, and corners with 4 Cu. Through its 2 S and 4 Cl, Cu shares edges with 6 Bi and 2 Cu, and corners with 4 Bi and 2 Cu (Cu–S–Cu 138°).", "The strongest bonds, judged by their lengths, form layers, but the longer bonds between those, of which the shortest is Bi–Cl at 3.21 Å, add up to enough for the network to count as three-dimensional. They wouldn't if all were about 0.1 Å longer, so calling it three-dimensional says little about how firmly the layers hold.", "The formation energy is relative to rhombohedral Bi, fcc Cu, orthorhombic S₈ and Cl₂ molecules.", "The relaxed crystal is itself among the listed phases, one from the Materials Project, and the Materials Project or the COD lists a sample in its space group.", "No lower state came from starting with parallel or opposed spins.", "The band gap is direct, at the zone-boundary point k = (0, 1, 0). Here k is in the reciprocal axes of the conventional cell."]}, "run_times": {"relaxation_and_ground_state": ["r²SCAN single point, 5 runs (10 atoms): from 8 s (48 k-points, light settings) to 18 s (320 k-points) on 4 vCPUs (AMD EPYC), summing to 61 s.", "r²SCAN relaxation (10 atoms, 96 k-points, 7 steps): 25 s on 4 vCPUs (AMD EPYC).", "r²SCAN relaxation (10 atoms, 162 k-points, 2 steps): 5 s on 16 vCPUs (AMD EPYC).", "r²SCAN single point with band energies (10 atoms, 120 k-points, bands at 120 k-points): 7 s on 16 vCPUs (AMD EPYC).", "r²SCAN single point with band energies (10 atoms, 120 k-points, bands at 11 k-points): 10 s on 4 vCPUs (AMD EPYC).", "r²SCAN+SOC single point with band energies, 2 runs (10 atoms, 48 k-points): 9 s (bands at 13 k-points) and 10 s (with a search for the band edges over many further k-points) on 16 vCPUs (AMD EPYC).", "Together these used 15 vCPU-minutes."]}}